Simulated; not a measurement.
{"material": "SnP₃ on H-terminated diamond(111)", "family": "contacts to diamond", "design": {"semiconductor": "diamond", "face": "(111)", "contact": "SnP3", "termination": "H"}, "name": "SnP₃ on H-terminated diamond(111)", "semiconductor": "diamond", "semiconductor_face": "(111)", "contact": "SnP3", "contact_structure": "relaxed from COD 1527463", "contact_space_group": "R-3m", "spin": "none, so any magnetic order is left out", "terminating_element": "H", "segregated_element": null, "method": "Periodic cells of alternating semiconductor and contact, each with two interfaces and its own orientation of the contact, which takes the strain. The learned potential PET-MAD chose each cell's endings and arrangement. Our DFT code then relaxed all but the semiconductor's middle in r²SCAN (PAW, 480 eV). A barrier joins r²SCAN's Fermi level to the bulk's HSE06 band edges through the electrostatic potential in that middle, with spin–orbit coupling in the valence edge. It and the interface energy are means of the cell's two interfaces. The interface energy is against the bulk semiconductor and the strained contact, whose strain energy is the learned potential's, at the chemical potentials given, which are in the middle of any range that is left free, and against the pure element for any added atoms. That with no reservoir has each cell at the potentials that favour it least, of those that the two crystals allow. A relaxation has settled once its forces are under 0.12 eV/Å and the next step promises under 0.03 eV, or once they are under 0.35 eV/Å and two steps have gained under 0.03 eV.", "check_against_measurements": {"summary": "This method failed its comparison with measurements on such contacts. Against published hole barriers of 38 contacts on bare or terminated diamond, it was 0.62 eV off (root mean square), and 0.31 eV too high on average. The difference between two contacts or terminations was 0.66 eV off, which ties with the 0.67 eV of predicting none. Compounds and interface energies are unchecked. That comparison came before terminated faces were made to keep their order, and a rerun of most of those cases was no better. The calculated gap is 5.30 eV, against a measured 5.47 (as quoted by Baumann and Nemanich, Journal of Applied Physics 83, 2072, 1998). So these values are this method's, and aren't known to be a real contact's.", "properties": {}}, "notes": ["the interface energy includes the added atoms' binding, against their own gas or crystal, so it can be negative", "every interface is clean and at 0 K; the search lets the outer 3 to 4 Å of each crystal mix, which for a reactive metal can take up most or all of the contact, as that may be only 11 Å thick", "the search is short and can miss the lowest arrangement, and the barriers have no image lowering or band bending", "the k-mesh is shifted to leave out the zone's centre, so states at a band's very edge aren't sampled; a negative barrier means that the Fermi level lies in the band, and its size is rough", "VASP supplied the band edges' small steps from the k-mesh to the true extrema, and the spin–orbit shift", "each face has one terminating atom for each of its outer atoms, and the search favoured arrangements that keep that layer on it under the contact"], "caution": "Some of these results are doubtful; see the notes after them.", "electron_barrier_eV": 4.82, "hole_barrier_eV": 0.48, "hse06_band_gap_eV": 5.3, "interface_energy_J_per_m2": -0.77, "interface_energy_with_no_reservoir_J_per_m2": -0.77, "values_are": "means over the cells", "cells_without_a_result": 0, "barrier_standard_error_eV": 0.1, "barrier_standard_error_is": "from the 0.14 eV by which such a contact's cells usually scatter", "chemical_potentials_against_the_elements_eV": {"C": 0.0, "Sn": -0.11, "P": -0.04}, "cells": [{"contact_face": "(0001)", "contact_strains_percent": [2.0, 2.0], "area_angstrom2": 49.4, "formula": "C180H18P24Sn8", "electron_barrier_eV": 4.82, "hole_barrier_eV": 0.48, "interface_energy_J_per_m2": -0.77, "rough_electron_barriers_at_the_semiconductors_upper_and_lower_faces_from_the_field_in_its_middle_eV": [4.89, 4.75], "k_mesh": [4, 4, 1], "largest_force_eV_per_angstrom": 0.12, "relaxation_settled": true, "thickest_mixed_layer_angstrom": 0.0, "contact_atoms": 32, "contact_atoms_over_3.6_angstrom_from_the_semiconductors": 32, "structure_from_the_learned_potential": {"lattice_angstrom": [[7.553, 0.0, 0.0], [-3.777, 6.541, 0.0], [0.02, 2.771, 38.723]], "species": ["Sn", "P", "P", "P", "P", "P", "P", "Sn", "H", "H", "H", "H", "H", "H", "H", "H", "H", "C", "C", "C", "C", "C", "C", "C", "C", "C", "C", "C", "C", "C", "C", "C", "C", "C", "C", "C", "C", "C", "C", "C", "C", "C", "C", "C", "C", "C", "C", "C", "C", "C", "C", "C", "C", "C", "C", "C", "C", "C", "C", "C", "C", "C", "C", "C", "C", "C", "C", "C", "C", "C", "C", "C", "C", "C", "C", "C", "C", "C", "C", "C", "C", "C", "C", "C", "C", "C", "C", "C", "C", "C", "C", "C", "C", "C", "C", "C", "C", "C", "C", "C", "C", "C", "C", "C", "C", "C", "C", "C", "C", "C", "C", "C", "C", "C", "C", "C", "C", "C", "C", "C", "C", "C", "C", "C", "C", "C", "C", "C", "C", "C", "C", "C", "C", "C", "C", "C", "C", "C", "C", "C", "C", "C", "C", "C", "C", "C", "C", "C", "C", "C", "C", "C", "C", "C", "C", "C", "C", "C", "C", "C", "C", "C", "C", "C", "C", "C", "C", "C", "C", "C", "C", "C", "C", "C", "C", "C", "C", "C", "C", "C", "C", "C", "C", "C", "C", "C", "C", "C", "C", "C", "C", "C", "C", "C", "C", "C", "C", "H", "H", "H", "H", "H", "H", "H", "H", "H", "Sn", "P", "P", "P", "P", "P", "P", "Sn", "Sn", "P", "P", "P", "P", "P", "P", "Sn", "Sn", "P", "P", "P", "P", "P", "P", "Sn"], "cartesian_positions_angstrom": [[1.256, 6.6, -16.009], [2.956, 3.219, -15.814], [-0.45, 3.217, -15.812], [-2.522, 6.813, -15.809], [1.253, 4.229, -14.75], [7.078, 1.239, -14.75], [2.982, 1.241, -14.749], [5.029, 4.418, -14.546], [2.516, 4.362, -11.607], [-1.257, 2.177, -11.604], [0.005, 4.362, -11.603], [1.26, 2.182, -11.606], [2.519, 0.003, -11.606], [5.038, 4.361, -11.601], [5.038, 0.0, -11.609], [3.776, 2.178, -11.604], [-0.003, 0.004, -11.6], [-0.001, 4.363, -10.503], [2.518, 4.363, -10.508], [-1.261, 2.181, -10.504], [3.777, 2.18, -10.504], [1.259, 2.182, -10.504], [2.518, -0.001, -10.506], [5.036, 4.361, -10.501], [5.034, 0.0, -10.508], [-0.002, -0.001, -10.5], [1.26, 5.088, -10.018], [-0.001, 2.908, -10.019], [3.778, 5.086, -10.018], [3.776, 0.726, -10.018], [5.035, 2.908, -10.018], [2.519, 2.909, -10.021], [-1.259, 5.088, -10.018], [1.259, 0.727, -10.02], [6.292, 0.727, -10.018], [-0.002, 2.907, -8.474], [3.775, 5.088, -8.474], [5.035, 2.906, -8.474], [1.258, 5.087, -8.474], [-1.258, 5.088, -8.475], [3.775, 0.727, -8.475], [1.258, 0.725, -8.475], [2.517, 2.907, -8.476], [6.293, 0.725, -8.474], [-2.519, 5.813, -7.961], [1.258, 3.633, -7.96], [-1.261, 3.635, -7.96], [3.776, 3.633, -7.96], [2.517, 5.813, -7.958], [-0.0, 5.815, -7.961], [-0.001, 1.452, -7.96], [2.516, 1.454, -7.962], [5.033, 1.452, -7.96], [-0.002, 5.816, -6.42], [3.776, 3.634, -6.418], [-2.518, 5.815, -6.42], [-1.258, 3.635, -6.418], [2.516, 5.815, -6.418], [0.002, 1.453, -6.418], [1.258, 3.636, -6.419], [5.036, 1.451, -6.419], [2.519, 1.451, -6.421], [-2.518, 4.362, -5.909], [2.518, 4.362, -5.905], [3.776, 6.54, -5.906], [1.262, 2.182, -5.908], [0.001, 4.363, -5.905], [2.517, -0.0, -5.905], [5.033, -0.002, -5.904], [-1.258, 2.18, -5.908], [3.777, 2.179, -5.908], [2.521, 4.362, -4.365], [0.001, 4.361, -4.365], [-2.517, 4.361, -4.369], [0.003, 0.0, -4.366], [1.262, 2.182, -4.367], [-1.258, 6.541, -4.365], [5.038, 0.001, -4.364], [-1.256, 2.181, -4.367], [3.78, 2.182, -4.367], [5.039, 2.908, -3.853], [3.779, 5.088, -3.853], [6.297, 0.727, -3.853], [0.002, 2.907, -3.852], [-1.259, 5.087, -3.854], [1.261, 0.728, -3.853], [2.521, 2.908, -3.853], [1.261, 5.088, -3.854], [3.778, 0.728, -3.854], [5.036, 2.907, -2.313], [3.777, 5.088, -2.313], [6.294, 0.727, -2.313], [0.0, 2.907, -2.313], [-1.259, 5.088, -2.313], [1.259, 0.727, -2.313], [2.518, 2.907, -2.313], [1.259, 5.088, -2.313], [3.777, 0.727, -2.313], [-1.259, 3.634, -1.799], [-2.518, 5.814, -1.799], [0.0, 1.454, -1.799], [1.259, 3.634, -1.799], [0.0, 5.814, -1.799], [2.518, 1.454, -1.799], [3.777, 3.634, -1.799], [2.518, 5.814, -1.799], [5.036, 1.454, -1.799], [-1.259, 3.634, -0.257], [-2.518, 5.814, -0.257], [0.0, 1.454, -0.257], [1.259, 3.634, -0.257], [0.0, 5.814, -0.257], [2.518, 1.454, -0.257], [3.777, 3.634, -0.257], [2.518, 5.814, -0.257], [5.036, 1.454, -0.257], [0.0, 4.361, 0.257], [-1.259, 6.541, 0.257], [1.259, 2.18, 0.257], [2.518, 4.361, 0.257], [1.259, 6.541, 0.257], [3.777, 2.18, 0.257], [5.036, 4.361, 0.257], [0.0, 0.0, 0.257], [-1.259, 2.18, 0.257], [0.0, 4.361, 1.799], [-1.259, 6.541, 1.799], [1.259, 2.18, 1.799], [2.518, 4.361, 1.799], [1.259, 6.541, 1.799], [3.777, 2.18, 1.799], [5.036, 4.361, 1.799], [0.0, 0.0, 1.799], [-1.259, 2.18, 1.799], [1.259, 5.088, 2.313], [3.777, 0.727, 2.313], [2.518, 2.907, 2.313], [3.777, 5.088, 2.313], [6.294, 0.727, 2.313], [5.036, 2.907, 2.313], [-1.259, 5.088, 2.313], [1.259, 0.727, 2.313], [0.0, 2.907, 2.313], [1.26, 5.088, 3.852], [3.778, 0.726, 3.852], [2.518, 2.906, 3.853], [3.777, 5.087, 3.854], [6.296, 0.726, 3.853], [5.035, 2.906, 3.853], [-1.257, 5.088, 3.853], [1.26, 0.726, 3.854], [0.002, 2.908, 3.853], [2.519, 1.453, 4.366], [-1.258, 3.633, 4.363], [2.518, 5.814, 4.366], [1.26, 3.635, 4.366], [0.002, 5.814, 4.366], [3.776, 3.633, 4.364], [-2.517, 5.814, 4.364], [5.037, 1.452, 4.365], [0.001, 1.454, 4.365], [1.257, 3.634, 5.908], [2.515, 1.452, 5.906], [-1.26, 3.633, 5.905], [3.777, 3.634, 5.906], [-0.0, 5.814, 5.908], [-2.519, 5.816, 5.905], [0.002, 1.453, 5.906], [2.517, 5.813, 5.908], [5.034, 1.455, 5.906], [5.036, 4.362, 6.42], [3.773, 2.179, 6.42], [6.296, 2.179, 6.42], [-1.26, 6.54, 6.423], [-0.001, -0.001, 6.422], [2.518, 4.359, 6.422], [1.259, 2.181, 6.424], [1.259, 6.542, 6.422], [-0.002, 4.36, 6.422], [6.295, 2.181, 7.964], [3.775, 2.18, 7.964], [-1.26, 6.542, 7.967], [-2.518, 4.361, 7.964], [1.258, 6.54, 7.966], [1.259, 2.18, 7.968], [-3.775, 6.542, 7.966], [0.0, 4.361, 7.967], [2.517, 4.361, 7.966], [5.035, 2.907, 8.443], [3.776, 0.727, 8.45], [-0.0, 2.907, 8.45], [6.294, 0.727, 8.447], [-1.259, 5.088, 8.449], [2.517, 2.907, 8.45], [3.776, 5.088, 8.449], [1.258, 5.088, 8.453], [1.259, 0.727, 8.456], [3.775, 0.725, 9.549], [0.005, 2.908, 9.549], [5.036, 2.907, 9.542], [6.297, 0.724, 9.546], [-1.256, 5.091, 9.548], [2.514, 2.908, 9.55], [3.775, 5.091, 9.548], [1.26, 0.729, 9.556], [1.259, 5.087, 9.554], [5.053, 2.83, 12.492], [1.274, 3.024, 12.701], [2.998, 6.014, 12.704], [-0.449, 6.009, 12.702], [2.983, 4.029, 13.764], [-0.434, 4.029, 13.764], [5.048, 0.441, 13.771], [1.275, 0.656, 13.956], [1.276, 5.013, 15.898], [2.959, 1.622, 16.111], [-2.501, 5.244, 16.109], [-0.412, 1.623, 16.11], [-0.802, 6.209, 17.198], [3.352, 6.21, 17.196], [1.274, 2.608, 17.2], [5.049, 2.832, 17.337], [1.276, 0.651, 19.332], [-0.802, 3.81, 19.47], [5.05, 0.865, 19.472], [3.346, 3.808, 19.473], [-0.819, 1.857, 20.559], [3.365, 1.855, 20.561], [-2.504, 4.768, 20.558], [1.271, 5.01, 20.771]]}, "structure_relaxed_in_r2scan": {"lattice_angstrom": [[7.553, 0.0, 0.0], [-3.777, 6.541, 0.0], [0.008, 2.781, 39.005]], "species": ["Sn", "P", "P", "P", "P", "P", "P", "Sn", "H", "H", "H", "H", "H", "H", "H", "H", "H", "C", "C", "C", "C", "C", "C", "C", "C", "C", "C", "C", "C", "C", "C", "C", "C", "C", "C", "C", "C", "C", "C", "C", "C", "C", "C", "C", "C", "C", "C", "C", "C", "C", "C", "C", "C", "C", "C", "C", "C", "C", "C", "C", "C", "C", "C", "C", "C", "C", "C", "C", "C", "C", "C", "C", "C", "C", "C", "C", "C", "C", "C", "C", "C", "C", "C", "C", "C", "C", "C", "C", "C", "C", "C", "C", "C", "C", "C", "C", "C", "C", "C", "C", "C", "C", "C", "C", "C", "C", "C", "C", "C", "C", "C", "C", "C", "C", "C", "C", "C", "C", "C", "C", "C", "C", "C", "C", "C", "C", "C", "C", "C", "C", "C", "C", "C", "C", "C", "C", "C", "C", "C", "C", "C", "C", "C", "C", "C", "C", "C", "C", "C", "C", "C", "C", "C", "C", "C", "C", "C", "C", "C", "C", "C", "C", "C", "C", "C", "C", "C", "C", "C", "C", "C", "C", "C", "C", "C", "C", "C", "C", "C", "C", "C", "C", "C", "C", "C", "C", "C", "C", "C", "C", "C", "C", "C", "C", "C", "C", "C", "H", "H", "H", "H", "H", "H", "H", "H", "H", "Sn", "P", "P", "P", "P", "P", "P", "Sn", "Sn", "P", "P", "P", "P", "P", "P", "Sn", "Sn", "P", "P", "P", "P", "P", "P", "Sn"], "cartesian_positions_angstrom": [[1.247, 6.6, -16.134], [2.94, 3.205, -15.862], [-0.427, 3.204, -15.87], [-2.52, 6.83, -15.862], [1.251, 4.244, -14.821], [7.066, 1.232, -14.818], [2.975, 1.241, -14.804], [5.022, 4.42, -14.58], [2.518, 4.358, -11.614], [-1.259, 2.182, -11.615], [-0.002, 4.36, -11.613], [1.256, 2.181, -11.62], [2.513, 0.002, -11.614], [5.033, 4.362, -11.61], [5.033, 0.001, -11.614], [3.774, 2.181, -11.614], [0.0, 0.003, -11.615], [-0.003, 4.361, -10.511], [2.517, 4.361, -10.512], [-1.262, 2.182, -10.513], [3.774, 2.182, -10.512], [1.257, 2.182, -10.518], [2.513, -0.0, -10.512], [5.032, 4.362, -10.508], [5.032, 0.0, -10.512], [-0.002, 0.001, -10.513], [1.257, 5.087, -10.025], [-0.001, 2.906, -10.025], [3.775, 5.089, -10.023], [3.772, 0.727, -10.026], [5.033, 2.909, -10.024], [2.515, 2.907, -10.025], [-1.262, 5.088, -10.024], [1.256, 0.729, -10.026], [6.291, 0.728, -10.026], [-0.002, 2.906, -8.478], [3.773, 5.087, -8.476], [5.037, 2.909, -8.477], [1.259, 5.087, -8.477], [-1.259, 5.09, -8.476], [3.776, 0.728, -8.478], [1.259, 0.727, -8.478], [2.515, 2.91, -8.478], [6.293, 0.728, -8.478], [-2.52, 5.814, -7.964], [1.256, 3.634, -7.964], [-1.258, 3.636, -7.963], [3.776, 3.632, -7.964], [2.517, 5.816, -7.964], [0.001, 5.815, -7.963], [0.0, 1.453, -7.964], [2.518, 1.456, -7.964], [5.035, 1.455, -7.963], [-0.002, 5.815, -6.421], [3.774, 3.634, -6.423], [-2.521, 5.815, -6.422], [-1.26, 3.635, -6.423], [2.514, 5.816, -6.423], [-0.002, 1.453, -6.423], [1.255, 3.636, -6.423], [5.035, 1.454, -6.422], [2.517, 1.454, -6.423], [-2.519, 4.36, -5.908], [2.516, 4.362, -5.91], [3.774, 6.541, -5.907], [1.258, 2.181, -5.912], [-0.002, 4.362, -5.906], [2.515, -0.001, -5.908], [5.033, 0.001, -5.907], [-1.259, 2.182, -5.91], [3.777, 2.18, -5.908], [2.517, 4.362, -4.369], [-0.001, 4.361, -4.366], [-2.518, 4.361, -4.368], [-0.001, 0.002, -4.367], [1.258, 2.18, -4.371], [-1.26, 6.541, -4.368], [5.033, 0.001, -4.367], [-1.259, 2.179, -4.37], [3.777, 2.18, -4.366], [5.037, 2.907, -3.854], [3.777, 5.088, -3.854], [6.293, 0.726, -3.853], [-0.0, 2.906, -3.853], [-1.259, 5.088, -3.853], [1.259, 0.727, -3.853], [2.518, 2.907, -3.854], [1.259, 5.088, -3.853], [3.775, 0.726, -3.852], [5.036, 2.907, -2.313], [3.777, 5.088, -2.313], [6.294, 0.727, -2.313], [0.0, 2.907, -2.313], [-1.259, 5.088, -2.313], [1.259, 0.727, -2.313], [2.518, 2.907, -2.313], [1.259, 5.088, -2.313], [3.777, 0.727, -2.313], [-1.259, 3.634, -1.799], [-2.518, 5.814, -1.799], [0.0, 1.454, -1.799], [1.259, 3.634, -1.799], [0.0, 5.814, -1.799], [2.518, 1.454, -1.799], [3.777, 3.634, -1.799], [2.518, 5.814, -1.799], [5.036, 1.454, -1.799], [-1.259, 3.634, -0.257], [-2.518, 5.814, -0.257], [0.0, 1.454, -0.257], [1.259, 3.634, -0.257], [0.0, 5.814, -0.257], [2.518, 1.454, -0.257], [3.777, 3.634, -0.257], [2.518, 5.814, -0.257], [5.036, 1.454, -0.257], [0.0, 4.361, 0.257], [-1.259, 6.541, 0.257], [1.259, 2.18, 0.257], [2.518, 4.361, 0.257], [1.259, 6.541, 0.257], [3.777, 2.18, 0.257], [5.036, 4.361, 0.257], [0.0, 0.0, 0.257], [-1.259, 2.18, 0.257], [0.0, 4.361, 1.799], [-1.259, 6.541, 1.799], [1.259, 2.18, 1.799], [2.518, 4.361, 1.799], [1.259, 6.541, 1.799], [3.777, 2.18, 1.799], [5.036, 4.361, 1.799], [0.0, 0.0, 1.799], [-1.259, 2.18, 1.799], [1.259, 5.088, 2.313], [3.777, 0.727, 2.313], [2.518, 2.907, 2.313], [3.777, 5.088, 2.313], [6.294, 0.727, 2.313], [5.036, 2.907, 2.313], [-1.259, 5.088, 2.313], [1.259, 0.727, 2.313], [0.0, 2.907, 2.313], [1.26, 5.087, 3.854], [3.779, 0.727, 3.853], [2.52, 2.905, 3.853], [3.78, 5.087, 3.854], [6.296, 0.726, 3.853], [5.036, 2.907, 3.853], [-1.257, 5.085, 3.853], [1.26, 0.726, 3.854], [0.002, 2.906, 3.853], [2.52, 1.451, 4.367], [-1.256, 3.632, 4.368], [2.52, 5.812, 4.368], [1.262, 3.632, 4.368], [0.002, 5.814, 4.368], [3.778, 3.634, 4.368], [-2.514, 5.814, 4.367], [5.039, 1.453, 4.367], [0.002, 1.452, 4.367], [1.26, 3.634, 5.909], [2.518, 1.453, 5.908], [-1.258, 3.633, 5.908], [3.777, 3.633, 5.908], [0.002, 5.814, 5.909], [-2.517, 5.814, 5.908], [0.002, 1.453, 5.908], [2.519, 5.814, 5.909], [5.036, 1.453, 5.907], [5.036, 4.36, 6.418], [3.778, 2.179, 6.419], [6.296, 2.179, 6.418], [-1.257, 6.541, 6.421], [0.002, -0.0, 6.422], [2.52, 4.36, 6.421], [1.261, 2.18, 6.422], [1.26, 6.542, 6.422], [0.0, 4.36, 6.421], [6.297, 2.182, 7.965], [3.777, 2.181, 7.966], [-1.258, 6.542, 7.969], [-2.516, 4.363, 7.965], [1.26, 6.542, 7.969], [1.26, 2.18, 7.97], [-3.775, 6.542, 7.97], [0.001, 4.361, 7.969], [2.52, 4.36, 7.969], [5.037, 2.908, 8.445], [3.778, 0.728, 8.455], [0.002, 2.908, 8.456], [6.296, 0.728, 8.455], [-1.257, 5.088, 8.456], [2.519, 2.907, 8.457], [3.779, 5.087, 8.456], [1.261, 5.088, 8.457], [1.26, 0.727, 8.459], [3.781, 0.727, 9.558], [0.004, 2.909, 9.558], [5.037, 2.909, 9.546], [6.296, 0.727, 9.557], [-1.254, 5.088, 9.558], [2.519, 2.909, 9.559], [3.778, 5.087, 9.558], [1.262, 0.728, 9.562], [1.262, 5.087, 9.558], [5.066, 2.821, 12.458], [1.281, 2.996, 12.689], [3.021, 6.012, 12.689], [-0.437, 5.998, 12.678], [2.956, 4.039, 13.739], [-0.407, 4.034, 13.734], [5.055, 0.413, 13.734], [1.287, 0.64, 14.001], [1.28, 5.007, 15.876], [2.97, 1.619, 16.177], [-2.495, 5.235, 16.178], [-0.4, 1.614, 16.132], [-0.798, 6.206, 17.266], [3.332, 6.202, 17.198], [1.269, 2.631, 17.198], [5.041, 2.834, 17.432], [1.274, 0.647, 19.432], [-0.788, 3.818, 19.665], [5.05, 0.849, 19.665], [3.336, 3.816, 19.596], [-0.836, 1.865, 20.732], [3.347, 1.86, 20.683], [-2.518, 4.786, 20.681], [1.26, 5.016, 20.99]]}}, {"contact_face": "(0001)", "contact_strains_percent": [2.0, 2.0], "area_angstrom2": 49.4, "formula": "C180H18P24Sn8", "electron_barrier_eV": 4.82, "hole_barrier_eV": 0.48, "interface_energy_J_per_m2": -0.77, "rough_electron_barriers_at_the_semiconductors_upper_and_lower_faces_from_the_field_in_its_middle_eV": [4.89, 4.75], "k_mesh": [4, 4, 1], "largest_force_eV_per_angstrom": 0.219, "relaxation_settled": true, "thickest_mixed_layer_angstrom": 0.0, "contact_atoms": 32, "contact_atoms_over_3.6_angstrom_from_the_semiconductors": 32, "structure_from_the_learned_potential": {"lattice_angstrom": [[7.553, 0.0, 0.0], [-3.777, 6.541, 0.0], [0.782, 0.365, 38.707]], "species": ["Sn", "P", "P", "P", "P", "P", "P", "Sn", "H", "H", "H", "H", "H", "H", "H", "H", "H", "C", "C", "C", "C", "C", "C", "C", "C", "C", "C", "C", "C", "C", "C", "C", "C", "C", "C", "C", "C", "C", "C", "C", "C", "C", "C", "C", "C", "C", "C", "C", "C", "C", "C", "C", "C", "C", "C", "C", "C", "C", "C", "C", "C", "C", "C", "C", "C", "C", "C", "C", "C", "C", "C", "C", "C", "C", "C", "C", "C", "C", "C", "C", "C", "C", "C", "C", "C", "C", "C", "C", "C", "C", "C", "C", "C", "C", "C", "C", "C", "C", "C", "C", "C", "C", "C", "C", "C", "C", "C", "C", "C", "C", "C", "C", "C", "C", "C", "C", "C", "C", "C", "C", "C", "C", "C", "C", "C", "C", "C", "C", "C", "C", "C", "C", "C", "C", "C", "C", "C", "C", "C", "C", "C", "C", "C", "C", "C", "C", "C", "C", "C", "C", "C", "C", "C", "C", "C", "C", "C", "C", "C", "C", "C", "C", "C", "C", "C", "C", "C", "C", "C", "C", "C", "C", "C", "C", "C", "C", "C", "C", "C", "C", "C", "C", "C", "C", "C", "C", "C", "C", "C", "C", "C", "C", "C", "C", "C", "C", "C", "H", "H", "H", "H", "H", "H", "H", "H", "H", "Sn", "P", "P", "P", "P", "P", "P", "Sn", "Sn", "P", "P", "P", "P", "P", "P", "Sn", "Sn", "P", "P", "P", "P", "P", "P", "Sn"], "cartesian_positions_angstrom": [[0.427, 0.285, -15.986], [0.42, 6.611, -15.804], [-1.281, 3.662, -15.808], [2.128, 3.663, -15.805], [2.142, 5.643, -14.738], [0.421, 2.662, -14.73], [-1.299, 5.638, -14.739], [4.202, 2.468, -14.528], [0.001, 4.363, -11.608], [1.255, 2.184, -11.603], [1.261, 6.537, -11.605], [2.517, 4.362, -11.604], [-1.257, 6.536, -11.604], [-1.252, 2.185, -11.603], [0.002, -0.002, -11.602], [-2.51, 4.364, -11.604], [3.781, 2.184, -11.6], [1.259, 2.18, -10.504], [0.002, 4.362, -10.507], [5.036, 0.0, -10.504], [2.52, 4.362, -10.504], [2.519, 0.001, -10.505], [0.001, 0.0, -10.502], [6.296, 2.182, -10.502], [-2.516, 4.362, -10.504], [3.775, 2.181, -10.501], [0.002, 2.908, -10.018], [6.295, 0.727, -10.019], [1.261, 0.727, -10.018], [3.779, 5.088, -10.018], [1.261, 5.088, -10.019], [-1.256, 5.088, -10.019], [5.035, 2.907, -10.018], [2.517, 2.909, -10.016], [3.778, 0.727, -10.017], [-0.001, 2.905, -8.474], [6.295, 0.729, -8.475], [3.779, 5.088, -8.474], [1.262, 0.727, -8.474], [5.038, 2.908, -8.473], [-1.256, 5.088, -8.475], [1.264, 5.09, -8.475], [2.515, 2.911, -8.472], [3.777, 0.725, -8.474], [1.255, 3.636, -7.961], [2.522, 5.818, -7.96], [2.52, 1.456, -7.961], [0.002, 1.452, -7.959], [-2.515, 5.814, -7.96], [3.777, 3.633, -7.961], [0.003, 5.813, -7.96], [5.035, 1.454, -7.96], [-1.257, 3.635, -7.958], [3.776, 3.635, -6.42], [-2.515, 5.814, -6.418], [2.519, 1.454, -6.42], [0.003, 5.815, -6.42], [1.259, 3.635, -6.421], [5.035, 1.452, -6.419], [2.52, 5.815, -6.42], [-0.001, 1.454, -6.419], [-1.259, 3.633, -6.416], [5.035, 4.36, -5.905], [2.52, 0.0, -5.906], [3.778, 2.182, -5.907], [-1.26, 2.179, -5.905], [1.261, 6.54, -5.905], [2.517, 4.362, -5.906], [-3.774, 6.542, -5.907], [0.0, 4.362, -5.907], [1.258, 2.181, -5.907], [2.517, 0.001, -4.365], [-2.518, 4.36, -4.364], [6.296, 2.18, -4.365], [2.516, 4.361, -4.365], [3.78, 2.18, -4.365], [1.259, 2.182, -4.365], [5.036, 0.001, -4.366], [-0.003, 4.363, -4.366], [7.553, -0.001, -4.365], [5.038, 2.907, -3.852], [3.775, 5.087, -3.852], [6.295, 0.726, -3.852], [0.001, 2.909, -3.852], [-1.261, 5.089, -3.852], [1.259, 0.728, -3.853], [2.52, 2.906, -3.853], [1.257, 5.088, -3.852], [3.776, 0.726, -3.852], [5.036, 2.907, -2.313], [3.777, 5.088, -2.313], [6.294, 0.727, -2.313], [0.0, 2.907, -2.313], [-1.259, 5.088, -2.313], [1.259, 0.727, -2.313], [2.518, 2.907, -2.313], [1.259, 5.088, -2.313], [3.777, 0.727, -2.313], [-1.259, 3.634, -1.799], [-2.518, 5.814, -1.799], [0.0, 1.454, -1.799], [1.259, 3.634, -1.799], [0.0, 5.814, -1.799], [2.518, 1.454, -1.799], [3.777, 3.634, -1.799], [2.518, 5.814, -1.799], [5.036, 1.454, -1.799], [-1.259, 3.634, -0.257], [-2.518, 5.814, -0.257], [0.0, 1.454, -0.257], [1.259, 3.634, -0.257], [0.0, 5.814, -0.257], [2.518, 1.454, -0.257], [3.777, 3.634, -0.257], [2.518, 5.814, -0.257], [5.036, 1.454, -0.257], [0.0, 4.361, 0.257], [-1.259, 6.541, 0.257], [1.259, 2.18, 0.257], [2.518, 4.361, 0.257], [1.259, 6.541, 0.257], [3.777, 2.18, 0.257], [5.036, 4.361, 0.257], [0.0, 0.0, 0.257], [-1.259, 2.18, 0.257], [0.0, 4.361, 1.799], [-1.259, 6.541, 1.799], [1.259, 2.18, 1.799], [2.518, 4.361, 1.799], [1.259, 6.541, 1.799], [3.777, 2.18, 1.799], [5.036, 4.361, 1.799], [0.0, 0.0, 1.799], [-1.259, 2.18, 1.799], [1.259, 5.088, 2.313], [3.777, 0.727, 2.313], [2.518, 2.907, 2.313], [3.777, 5.088, 2.313], [6.294, 0.727, 2.313], [5.036, 2.907, 2.313], [-1.259, 5.088, 2.313], [1.259, 0.727, 2.313], [0.0, 2.907, 2.313], [1.26, 5.09, 3.853], [3.779, 0.729, 3.853], [2.518, 2.908, 3.852], [3.777, 5.088, 3.851], [6.296, 0.728, 3.851], [5.038, 2.909, 3.852], [-1.258, 5.088, 3.852], [1.262, 0.727, 3.851], [0.002, 2.907, 3.851], [2.52, 5.816, 4.365], [-2.517, 5.815, 4.364], [1.26, 3.636, 4.364], [-1.256, 3.635, 4.365], [3.778, 3.634, 4.364], [5.038, 1.455, 4.365], [0.0, 5.816, 4.362], [0.003, 1.454, 4.364], [2.519, 1.455, 4.364], [2.518, 5.815, 5.906], [1.259, 3.634, 5.905], [-2.517, 5.814, 5.905], [-1.257, 3.635, 5.906], [5.037, 1.453, 5.907], [0.001, 5.815, 5.903], [3.778, 3.634, 5.906], [2.519, 1.452, 5.906], [0.001, 1.455, 5.905], [1.261, 2.181, 6.418], [3.778, 6.542, 6.418], [3.778, 2.18, 6.419], [-1.258, 6.54, 6.418], [2.518, 4.361, 6.419], [-2.516, 4.36, 6.419], [-1.258, 2.181, 6.419], [0.002, 4.363, 6.419], [1.259, 6.54, 6.42], [1.258, 2.183, 7.961], [-0.001, -0.001, 7.96], [2.518, 0.0, 7.962], [3.778, 2.18, 7.964], [2.514, 4.361, 7.962], [-2.516, 4.36, 7.963], [-1.259, 2.179, 7.962], [0.001, 4.359, 7.962], [5.036, 0.0, 7.964], [-1.257, 5.087, 8.447], [3.776, 5.085, 8.444], [5.037, 2.906, 8.45], [-0.002, 2.906, 8.45], [3.776, 0.727, 8.45], [1.258, 0.728, 8.44], [1.257, 5.088, 8.452], [6.294, 0.726, 8.45], [2.519, 2.907, 8.447], [-1.253, 5.085, 9.546], [3.774, 5.081, 9.543], [-0.002, 2.912, 9.549], [5.038, 2.908, 9.55], [3.78, 0.726, 9.549], [1.261, 0.727, 9.54], [6.29, 0.724, 9.55], [1.257, 5.09, 9.553], [2.524, 2.91, 9.546], [1.22, 0.657, 12.493], [4.998, 0.468, 12.706], [-0.502, 4.027, 12.708], [2.945, 4.028, 12.707], [1.22, 3.049, 13.772], [2.927, 6.008, 13.778], [-0.484, 6.007, 13.774], [5.001, 2.845, 13.956], [1.213, 5.016, 15.903], [-2.56, 4.784, 16.108], [-0.874, 1.866, 16.106], [3.307, 1.865, 16.106], [3.292, 3.821, 17.193], [-0.863, 3.819, 17.197], [4.994, 0.876, 17.195], [1.216, 0.659, 17.342], [4.987, 2.833, 19.335], [1.212, 2.616, 19.476], [-0.866, 6.213, 19.477], [3.29, 6.208, 19.477], [-0.471, 1.623, 20.562], [2.894, 1.626, 20.566], [-2.563, 5.248, 20.57], [1.211, 5.015, 20.768]]}, "structure_relaxed_in_r2scan": {"lattice_angstrom": [[7.553, 0.0, 0.0], [-3.777, 6.541, 0.0], [0.814, 0.358, 38.957]], "species": ["Sn", "P", "P", "P", "P", "P", "P", "Sn", "H", "H", "H", "H", "H", "H", "H", "H", "H", "C", "C", "C", "C", "C", "C", "C", "C", "C", "C", "C", "C", "C", "C", "C", "C", "C", "C", "C", "C", "C", "C", "C", "C", "C", "C", "C", "C", "C", "C", "C", "C", "C", "C", "C", "C", "C", "C", "C", "C", "C", "C", "C", "C", "C", "C", "C", "C", "C", "C", "C", "C", "C", "C", "C", "C", "C", "C", "C", "C", "C", "C", "C", "C", "C", "C", "C", "C", "C", "C", "C", "C", "C", "C", "C", "C", "C", "C", "C", "C", "C", "C", "C", "C", "C", "C", "C", "C", "C", "C", "C", "C", "C", "C", "C", "C", "C", "C", "C", "C", "C", "C", "C", "C", "C", "C", "C", "C", "C", "C", "C", "C", "C", "C", "C", "C", "C", "C", "C", "C", "C", "C", "C", "C", "C", "C", "C", "C", "C", "C", "C", "C", "C", "C", "C", "C", "C", "C", "C", "C", "C", "C", "C", "C", "C", "C", "C", "C", "C", "C", "C", "C", "C", "C", "C", "C", "C", "C", "C", "C", "C", "C", "C", "C", "C", "C", "C", "C", "C", "C", "C", "C", "C", "C", "C", "C", "C", "C", "C", "C", "H", "H", "H", "H", "H", "H", "H", "H", "H", "Sn", "P", "P", "P", "P", "P", "P", "Sn", "Sn", "P", "P", "P", "P", "P", "P", "Sn", "Sn", "P", "P", "P", "P", "P", "P", "Sn"], "cartesian_positions_angstrom": [[0.428, 0.281, -16.086], [0.415, 6.594, -15.823], [-1.267, 3.678, -15.826], [2.096, 3.679, -15.836], [2.153, 5.644, -14.78], [0.422, 2.646, -14.78], [-1.298, 5.638, -14.759], [4.199, 2.468, -14.535], [0.0, 4.362, -11.617], [1.258, 2.182, -11.614], [1.257, 6.539, -11.614], [2.516, 4.361, -11.612], [-1.256, 6.541, -11.612], [-1.257, 2.182, -11.614], [-0.0, 0.002, -11.612], [-2.517, 4.36, -11.612], [3.775, 2.18, -11.615], [1.26, 2.18, -10.513], [-0.001, 4.362, -10.515], [5.034, -0.0, -10.512], [2.518, 4.361, -10.51], [2.52, 0.002, -10.511], [-0.001, 0.001, -10.51], [6.295, 2.182, -10.512], [-2.517, 4.36, -10.51], [3.775, 2.18, -10.514], [0.001, 2.909, -10.028], [6.292, 0.728, -10.027], [1.26, 0.727, -10.026], [3.777, 5.088, -10.026], [1.258, 5.087, -10.024], [-1.259, 5.089, -10.025], [5.034, 2.906, -10.025], [2.518, 2.907, -10.024], [3.778, 0.729, -10.022], [0.0, 2.906, -8.48], [6.293, 0.729, -8.479], [3.778, 5.088, -8.478], [1.259, 0.728, -8.479], [5.038, 2.909, -8.478], [-1.261, 5.089, -8.477], [1.26, 5.09, -8.476], [2.516, 2.908, -8.477], [3.777, 0.725, -8.476], [1.258, 3.634, -7.964], [2.521, 5.816, -7.965], [2.518, 1.454, -7.964], [-0.0, 1.452, -7.964], [-2.519, 5.817, -7.963], [3.777, 3.633, -7.966], [-0.001, 5.813, -7.96], [5.035, 1.455, -7.964], [-1.256, 3.635, -7.964], [3.777, 3.634, -6.425], [-2.518, 5.815, -6.421], [2.518, 1.455, -6.423], [0.002, 5.814, -6.419], [1.26, 3.635, -6.423], [5.037, 1.455, -6.423], [2.517, 5.815, -6.424], [0.0, 1.454, -6.422], [-1.26, 3.633, -6.422], [5.035, 4.361, -5.911], [2.519, 0.001, -5.912], [3.778, 2.18, -5.912], [-1.257, 2.18, -5.908], [1.261, 6.543, -5.909], [2.52, 4.361, -5.91], [-3.777, 6.541, -5.911], [0.0, 4.359, -5.91], [1.259, 2.181, -5.91], [2.519, -0.001, -4.371], [-2.515, 4.362, -4.371], [6.292, 2.182, -4.368], [2.518, 4.361, -4.368], [3.778, 2.18, -4.372], [1.26, 2.182, -4.369], [5.036, 0.002, -4.368], [0.001, 4.36, -4.369], [7.554, -0.0, -4.369], [5.035, 2.909, -3.854], [3.78, 5.086, -3.855], [6.296, 0.728, -3.854], [-0.0, 2.906, -3.854], [-1.257, 5.087, -3.854], [1.261, 0.727, -3.855], [2.521, 2.906, -3.854], [1.26, 5.089, -3.854], [3.777, 0.727, -3.854], [5.036, 2.907, -2.313], [3.777, 5.088, -2.313], [6.294, 0.727, -2.313], [0.0, 2.907, -2.313], [-1.259, 5.088, -2.313], [1.259, 0.727, -2.313], [2.518, 2.907, -2.313], [1.259, 5.088, -2.313], [3.777, 0.727, -2.313], [-1.259, 3.634, -1.799], [-2.518, 5.814, -1.799], [0.0, 1.454, -1.799], [1.259, 3.634, -1.799], [0.0, 5.814, -1.799], [2.518, 1.454, -1.799], [3.777, 3.634, -1.799], [2.518, 5.814, -1.799], [5.036, 1.454, -1.799], [-1.259, 3.634, -0.257], [-2.518, 5.814, -0.257], [0.0, 1.454, -0.257], [1.259, 3.634, -0.257], [0.0, 5.814, -0.257], [2.518, 1.454, -0.257], [3.777, 3.634, -0.257], [2.518, 5.814, -0.257], [5.036, 1.454, -0.257], [0.0, 4.361, 0.257], [-1.259, 6.541, 0.257], [1.259, 2.18, 0.257], [2.518, 4.361, 0.257], [1.259, 6.541, 0.257], [3.777, 2.18, 0.257], [5.036, 4.361, 0.257], [0.0, 0.0, 0.257], [-1.259, 2.18, 0.257], [0.0, 4.361, 1.799], [-1.259, 6.541, 1.799], [1.259, 2.18, 1.799], [2.518, 4.361, 1.799], [1.259, 6.541, 1.799], [3.777, 2.18, 1.799], [5.036, 4.361, 1.799], [0.0, 0.0, 1.799], [-1.259, 2.18, 1.799], [1.259, 5.088, 2.313], [3.777, 0.727, 2.313], [2.518, 2.907, 2.313], [3.777, 5.088, 2.313], [6.294, 0.727, 2.313], [5.036, 2.907, 2.313], [-1.259, 5.088, 2.313], [1.259, 0.727, 2.313], [0.0, 2.907, 2.313], [1.258, 5.086, 3.854], [3.775, 0.726, 3.854], [2.516, 2.906, 3.854], [3.775, 5.087, 3.854], [6.294, 0.725, 3.854], [5.034, 2.906, 3.854], [-1.259, 5.087, 3.854], [1.257, 0.726, 3.854], [-0.001, 2.907, 3.854], [2.516, 5.813, 4.368], [-2.518, 5.813, 4.366], [1.259, 3.633, 4.368], [-1.26, 3.633, 4.368], [3.776, 3.633, 4.368], [5.035, 1.452, 4.367], [0.0, 5.813, 4.367], [-0.001, 1.453, 4.367], [2.517, 1.452, 4.366], [2.518, 5.814, 5.909], [1.259, 3.634, 5.909], [-2.517, 5.813, 5.906], [-1.258, 3.634, 5.91], [5.035, 1.452, 5.909], [-0.001, 5.815, 5.908], [3.776, 3.634, 5.91], [2.519, 1.453, 5.907], [0.0, 1.453, 5.908], [1.26, 2.18, 6.419], [3.778, 6.54, 6.42], [3.777, 2.18, 6.422], [-1.259, 6.541, 6.42], [2.518, 4.36, 6.422], [-2.517, 4.36, 6.422], [-1.258, 2.179, 6.422], [0.001, 4.362, 6.422], [1.259, 6.54, 6.422], [1.258, 2.18, 7.966], [-0.001, -0.001, 7.967], [2.519, -0.001, 7.967], [3.777, 2.18, 7.97], [2.517, 4.36, 7.969], [-2.517, 4.358, 7.97], [-1.258, 2.179, 7.97], [-0.0, 4.359, 7.97], [5.036, -0.002, 7.969], [-1.259, 5.087, 8.456], [3.778, 5.087, 8.455], [5.036, 2.905, 8.459], [0.001, 2.906, 8.458], [3.777, 0.726, 8.456], [1.258, 0.726, 8.446], [1.258, 5.086, 8.459], [6.294, 0.726, 8.457], [2.517, 2.906, 8.455], [-1.258, 5.088, 9.558], [3.776, 5.087, 9.557], [0.002, 2.906, 9.56], [5.037, 2.905, 9.562], [3.777, 0.725, 9.558], [1.258, 0.726, 9.547], [6.295, 0.725, 9.559], [1.258, 5.086, 9.561], [2.516, 2.906, 9.557], [1.208, 0.66, 12.438], [4.981, 0.476, 12.68], [-0.524, 4.027, 12.678], [2.919, 4.036, 12.655], [1.211, 3.072, 13.72], [2.899, 5.995, 13.722], [-0.472, 5.991, 13.735], [4.974, 2.847, 13.975], [1.212, 5.019, 15.864], [-2.578, 4.8, 16.158], [-0.888, 1.87, 16.102], [3.284, 1.869, 16.158], [3.294, 3.817, 17.245], [-0.852, 3.822, 17.162], [4.994, 0.863, 17.162], [1.216, 0.656, 17.427], [5.001, 2.83, 19.414], [1.221, 2.63, 19.671], [-0.848, 6.207, 19.59], [3.286, 6.204, 19.671], [-0.445, 1.613, 20.732], [2.927, 1.615, 20.675], [-2.537, 5.233, 20.676], [1.23, 5.008, 20.98]]}}], "notes_on_the_results": {"notes": ["at hole barriers under 0.59 eV the Fermi level is inside r²SCAN's own valence band, whose holes may hold the barrier up"]}, "run_times": ["structure search with the learned potential PET-MAD, 2 runs (230 atoms): 1,744 to 1,749 s each on 16 vCPUs (AMD EPYC).", "r²SCAN relaxation in our DFT code, 2 runs (230 atoms): 285 to 328 s each on 16 vCPUs (AMD EPYC, Intel Xeon).", "r²SCAN single point in our DFT code, 2 runs (230 atoms): 392 to 741 s each on 16 vCPUs (AMD EPYC, Intel Xeon)."]}